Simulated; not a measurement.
{"formula": "CaCu1.5Au0.5Si2", "space_group": "I4/mmm", "property": "random alloy", "of": {"alloy": "Ca(Cu1-xAux)2Si2", "x": 0.25}, "method": {"name": "r²SCAN on a special quasirandom cell of 60 atoms, at 0 K and without the entropy of mixing", "program": "The DFT code, and icet 4.0 for the arrangement", "known_error": "We have no test on such alloys, and in our tests on eight alloys of two metals, the mixing energy missed the measured or fitted one by 17 meV per atom on average, and by 48 in Cu–Au."}, "notes": ["Neither end member was found to have moments, and the cell was calculated without spin.", "The distances are means over each shared site's 4 nearest atoms.", "The formation energy is relative to fcc Ca, fcc Cu, fcc Au and diamond Si."], "structure": {"cell": {"a": 4.104, "c": 9.949}, "sites": [["Ca", "2a", 0, 0, 0], [{"Cu": 0.75, "Au": 0.25}, "4d", 0, 0.5, 0.25], ["Si", "4e", 0, 0, 0.382]], "relaxed_in": "r²SCAN", "starting_structure": "one between the relaxed CaCu2Si2 and CaAu2Si2, both begun in the structure of CaCu2Si2, which is a measured one from the Crystallography Open Database"}, "values": {"mixing_energy_meV_per_atom": -0.1, "interaction_parameter_eV_per_shared_site": -0.002, "formation_energy_eV_per_atom": -0.452, "density_g_per_cm3": 5.75, "volume_Å3_per_atom": 16.75, "volume_above_vegards_law_percent": 0.2, "mean_nearest_neighbour_distances_Å": {"Cu–Si": 2.41, "Au–Si": 2.5}}, "ground_state": {"method": "r²SCAN", "program": "dft", "energy_above_hull_meV_per_atom": 8}, "notes_on_the_results": {"notes": ["Among measured and predicted phases the hull is of CaCu9Si4 (I4/mcm), Ca2AuSi3 (Fmmm), CaAuSi (Imm2) and Si, and lies 8 meV per atom below the end members in this structure, from which the mixing energy is taken.", "The mixing energy takes the end members on the cell's own k-points, and would be −0.2 meV per atom with them on their usual meshes. In our tests on small cells of metals, the k-points left errors of up to 4 meV per atom in the mixing energy.", "The structure is the supercell's average, in CaCu2Si2's symmetry, and the atoms lie up to 0.12 Å from its sites. A learned potential took the relaxation's first steps, and DFT finished it."]}, "run_times": {"this_property": ["r²SCAN single point, 5 runs (5 atoms): from 7 s (128 k-points, spin-polarised) to 10 s (1,125 k-points) on 4 vCPUs (AMD EPYC), summing to 40 s.", "r²SCAN relaxation, 2 runs (5 atoms): 12 s (512 k-points, 6 steps) and 15 s (1,125 k-points, 5 steps) on 4 vCPUs (AMD EPYC).", "r²SCAN single point with band energies (5 atoms, 576 k-points, bands at 284 k-points): 16 s on 4 vCPUs (AMD EPYC).", "The learned potential PET-MAD, first guess at the structure, which DFT may not use (5 atoms): 12 s on 4 vCPUs (AMD EPYC).", "r²SCAN single point, 7 runs (5 atoms): from 6 s (128 k-points, spin-polarised) to 30 s (1,200 k-points) on 4 vCPUs (AMD EPYC), summing to 98 s.", "r²SCAN single point (60 atoms, 100 k-points): 1.9 min on 16 vCPUs (AMD EPYC).", "r²SCAN relaxation, 2 runs (5 atoms, 5 steps): 12 s (400 k-points) and 17 s (972 k-points) on 4 vCPUs (AMD EPYC).", "r²SCAN relaxation (60 atoms, 48 k-points, 4 steps): 3.0 min on 16 vCPUs (AMD EPYC).", "r²SCAN single point with band energies (5 atoms, 512 k-points, bands at 199 k-points): 14 s on 4 vCPUs (AMD EPYC).", "The learned potential PET-MAD, relaxations of the shaken end members, with the choice of their supercell (60 atoms): 29 s on 4 vCPUs (AMD EPYC).", "icet and the learned potential PET-MAD, search for a special quasirandom structure, and its relaxation to start DFT from (60 atoms): 82 s on 4 vCPUs (AMD EPYC).", "Together these used 1.7 vCPU-hours.", "Its runs, timed or not, include those on its pure end members."]}}